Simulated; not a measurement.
{"fragment": "SiClOC(CH3)(CHC(CH3)(O))", "formula": "SiC5H7O2Cl", "face": "IrSi(011)", "about": "Part of a network of reactions for the thermal atomic layer deposition of IrSi on itself. The slab was cut from the crystal at rev-vdW-DF2's lattice (a = 5.556, b = 3.295, c = 6.265 Å), and is 7.4 Å thick, with its lowest 50% of atoms held and Si outermost. In rev-vdW-DF2 it had the lowest surface energy, by only 1 to 3%, of 38 endings of 9 low-index faces that aren't polar, each in its smallest cell, at chemical potentials midway between those of the film's equilibria with its two neighbouring solids. In rev-vdW-DF2's tests of this slab with Cl, CO and an adatom, a finer k-mesh than the energies' moved an energy of adsorption by up to 0.03 eV (1.6%), and more held layers by 0.07 eV (4.1%), where the percentages are of those energies' mean size.", "method": "Plane-wave PAW DFT. rev-vdW-DF2 made the structures and vibrations, from starts that learned potentials proposed, and r²SCAN+rVV10, optB88-vdW and RPBE are single points on those structures. optB88-vdW is close kin to rev-vdW-DF2, so their agreement shows little, and RPBE has no dispersion, so it binds large fragments too weakly. A star marks what is adsorbed. Each fragment is alone in its cell on a clean face, where a film that grows is crowded and rough. Energies are electronic, with no zero-point energy unless they say so. The slab is Ir48Si48, with its lowest 48 atoms held, in a cell of 1.57 nm² by 25 Å, with a dipole correction. Its k-mesh is 2×2 shifted for structures and 2×2 shifted for energies, which are extrapolated from a Gaussian smearing of 0.2 eV. Each energy had a search for lower electronic states. rev-vdW-DF2's also tested for a magnet, and the other methods have spin only where it found one. Free molecules and solids were relaxed in rev-vdW-DF2 too, in cells and meshes of their own, and each method has one cutoff for them and the slab. Atoms count as bonded within 1.22 times the sum of their covalent radii plus 0.1 Å, and hollows of different stacking aren't told apart. Wavenumbers are with the slab held still, so by the reduced mass the stretch of a bond to one of its atoms is too low, by up to about half where that atom is much the lighter.", "search": "The learned potential PET-MAD relaxed 112 starts, which were made by docking it at random sites. It then tried 96 changes to the lowest. Another learned potential relaxed 144 more starts. DFT relaxed 5 of the proposed structures.", "known_errors": ["Against 9 binding energies of H, O and small molecules on Ru, Rh and Ir, derived from measurements, the mean absolute error was 0.33 eV (29% of the mean size) in rev-vdW-DF2, 0.49 (43%) in r²SCAN+rVV10, 0.33 (29%) in optB88-vdW and 0.29 (25%) in RPBE. In rev-vdW-DF2, all of them were too strong. RPBE's error is mostly that of NH₃ and two alkanes, which it binds too weakly or not at all. In rev-vdW-DF2, 7 differences between them of over 0.2 eV (0.61 on average) were 25% off, and 100% had the right sign. So rev-vdW-DF2 missed our pass mark (0.2 eV and 25%, with differences under 50% off and 85% right in sign). Trends between faces are barely tested. No measured case had a halogen, a precursor or a large ligand, or was on Mo or a compound.", "A random 75 early fragments were searched again, about three times as hard and from another seed. In rev-vdW-DF2 that found a state over 0.1 eV lower (3% of a mean formation energy) in 6 of them, by at most 0.8 eV. The larger ones among them had had about 50 to 65 starts on PET-MAD, where later ones have 112."], "first_starts_that_became_something_else_on_PET-MAD": {"cyclo[C(CH3)CHC(CH3)OSiClO]*": 17, "SiOC(CH3)(CHC(CH3)(O))* + Cl*": 6, "cyclo[C(CH3)(O)CHC(CH3)OSiCl]*": 2, "cyclo[C(CH3)(O)CHC(CH3)OSi]* + Cl*": 2, "others": 6}, "formation_energy_eV": {"reaction": "5 CH4(g) + 2 H2O(g) + SiH4(g) + HCl(g) → SiClOC(CH3)(CHC(CH3)(O))* + 11 H2(g)", "rev-vdW-DF2": 0.8, "r²SCAN+rVV10": 0.99, "optB88-vdW": 0.69, "RPBE": 3.67, "range": "2.98 eV, 194% of their mean size (0.30 eV without RPBE)", "signs": "agree"}, "in_rev-vdW-DF2": {"bonded": "O to 1 Si; C to 1 Si; Si to 2 Ir", "bonds_to_the_slab_Å": {"O6–Si(s)": [1.69], "C9–Si(s)": [1.96], "Si15–Ir(s)": [2.33, 2.41]}, "own_bonds_Å": {"C1–C5": 1.5, "C5–O6": 1.39, "C5–C7": 1.36, "C7–C9": 1.51, "C9–C10": 1.52, "C9–O14": 1.45, "O14–Si15": 1.65, "Si15–Cl16": 2.1}, "bader_charge_e": -0.69, "bader_charges_e": {"C1": 0.04, "C5": 0.49, "O6": -1.35, "C7": -0.04, "C9": -0.1, "C10": 0.03, "O14": -1.31, "Si15": 2.17, "Cl16": -0.72}, "work_function_eV": {"clean": 4.95, "with_it": 4.91}, "d_band_centre_of_the_bonded_atoms_when_clean_eV": -2.11, "largest_move_of_a_slab_atom_Å": 0.2, "poses_and_their_eV_above_it_on_the_structures_mesh": [["O to 1 Si; C to 1 Si; Si to 2 Ir", 0.0], ["O to 1 Si; C to 1 Ir; C to 1 Si; Si to 2 Ir", 0.09], ["O to 1 Si; C to 1 Si; Si to 2 Ir", 0.22], ["O to 1 Si; C to 1 Ir; C to 1 Si; Si to 2 Ir", 0.23]], "structure_Å": "C1 0.00 0.00 2.90; H2 -0.93 -0.37 3.34; H3 -0.24 0.70 2.09; H4 0.56 0.57 3.67; C5 0.85 -1.11 2.38; O6 2.04 -0.65 1.84; C7 0.50 -2.42 2.48; H8 -0.48 -2.59 2.93; C9 1.21 -3.70 2.11; C10 0.67 -4.88 2.90; H11 -0.41 -4.99 2.74; H12 0.85 -4.73 3.97; H13 1.17 -5.81 2.58; O14 2.64 -3.63 2.37; Si15 3.75 -3.27 1.21; Cl16 5.13 -2.20 2.38; Si(s) 2.18 -0.52 0.17; Si(s) 0.89 -3.87 0.18; Ir(s) 2.84 -2.69 -0.86; Ir(s) 4.86 -4.63 -0.44"}, "run_times": ["a search for a fragment's poses with the learned potential PET-MAD (112 atoms): 964 s on 16 vCPUs (Intel Xeon).", "relaxations with a learned potential, and not DFT (112 atoms): 26 s on one shared H100.", "rev-vdW-DF2 relaxation of a slab, 6 runs (96 to 112 atoms): 55 to 242 s each on 16 vCPUs (AMD EPYC, Intel Xeon).", "rev-vdW-DF2 single point on a slab, with a search for lower electronic states, 4 runs (96 to 112 atoms): 29 to 955 s each on 16 vCPUs (AMD EPYC, Intel Xeon).", "r²SCAN+rVV10 single point on a slab, with a search for lower electronic states, 2 runs (96 to 112 atoms): 116 to 503 s each on 16 vCPUs (AMD EPYC, Intel Xeon).", "optB88-vdW single point on a slab, with a search for lower electronic states, 2 runs (96 to 112 atoms): 31 to 43 s each on 16 vCPUs (AMD EPYC).", "RPBE single point on a slab, with a search for lower electronic states, 2 runs (96 to 112 atoms): 21 to 29 s each on 16 vCPUs (AMD EPYC).", "rev-vdW-DF2 force constants of an adsorbate by finite differences in the DFT code, 3 runs (112 atoms): 606 to 915 s each on 16 vCPUs (AMD EPYC, Intel Xeon)."]}